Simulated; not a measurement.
{"formula": "NdVO4", "space_group": "I4_1/amd", "property": "an insulator's band gap by Slater's half-occupation idea, a semilocal stand-in for GW", "method": {"name": "the DFT-1/2 method, starting from the crystal as relaxed in r²SCAN", "program": "VASP 6.6.1; Quantum ESPRESSO 7.5 for the free atoms' tabulated potentials", "run_in": "PBEsol-1/2", "in_general": "Ferreira, Marques and Teles's method (2008) adds to PBEsol the change in an atom's potential on losing half an electron, cut off to give the widest gap. It is self-consistent, without spin–orbit coupling. Against Tran and Blaha's measured gaps (2017), ours average 0.3 eV too wide for 32 semiconductors (at worst 1.0), and too narrow for five wide-gap oxides (0.5), seven wide-gap halides (1.0), and copper(I) oxide and halides (0.9). Quantum ESPRESSO's atomic code gives that change in the potential, and VASP the levels. Our own scripts trim the change, add it to the PAW data, choose the shells and radii, and find the band edges.", "caveats": ["Its base functional and its rule for d shells were kept here partly because the alternatives overshot measured gaps further, and this crystal may have been among those compared.", "Our PAW files hold the 4f electrons of Nd in the core, as those of a trivalent ion, so its 4f moments and levels are left out unless a method treats that shell by name."]}, "values": {"band_gap_in_PBEsol-1/2_in_eV": 4.29, "excess_of_the_least_direct_gap_over_the_band_gap_in_PBEsol-1/2_in_eV": 0}, "structure": {"origin_choice": 2, "cell": {"a": 7.362, "c": 6.437}, "sites": [["Nd", "4a", 0, 0.75, 0.125], ["V", "4b", 0, 0.25, 0.375], ["O", "16h", 0, 0.0708, 0.2062]], "relaxed_in": "r²SCAN", "starting_structure": "a measured one from the Crystallography Open Database"}, "notes_on_the_results": {"notes": ["Band gap in PBEsol-1/2, by VASP, on the structure that r²SCAN gave: 4.29 eV, direct, at Γ.", "In plain PBEsol, the valence top's projection on the atoms' orbitals is 99% O p. Half an electron was taken from O 2p.", "The radius was scanned on a coarser k-mesh, where plain PBEsol gives a gap of 2.96 eV. With O 2p's potential cut off at 1.24, 1.45 and 1.70 Å, the gap is 4.16, 4.29 and 4.00 eV, so 1.41 Å was taken, at the peak of a curve through those.", "With the correction, the projection is 99% O p at the valence top, and 83% V d at the conduction bottom.", "Band gap in r²SCAN itself, by our DFT code in the ground state: 3.38 eV, direct, at Γ."]}, "run_times": {"this_calculation": ["VASP, PBEsol-1/2 ground state and band-edge search, with the coarser runs that choose the correction (12 atoms, 45 k-points): 3.6 min on 16 vCPUs (AMD EPYC)."]}}